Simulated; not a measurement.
{"formula": "V2Fe3Si", "space_group": "P6_3/mmc", "property": "orbital make-up of the electronic states", "method": {"name": "r²SCAN, with Löwdin's projections of the states", "program": "our DFT code", "known_error": "In our tests on 61 crystals, our DFT code and VASP agreed within 0.05 eV on a centre and 1 point on a share nine times in ten, but another choice of orbitals often changes a share by 10 to 60% of itself, and typically moves a centre by 0.1 eV, or by 0.3 for an early metal's d and 0.7 for a metal's p."}, "notes": ["Our DFT code projects the states on free atoms' orbitals, made orthogonal by Löwdin's method, and our own script averages over energy, so counts and shares are approximate.", "A shell's centre is the mean energy of the middle 80% of its filled states, over all its element's atoms, and its marks are the means around their 10% and 90% points. Its count includes its share of the bonds, so a formally empty shell has one too.", "Energies are from the Fermi level, and states are counted down to −12 eV, or −17 for V 3d and Si 3p. A shell may have gaps between its marks, so its centre is a mean and needn't be a level. Weight in a distant band can pull a mark far out, and the centre too.", "Densities of states are of both spins, and are converged to about 5%, except beside narrow peaks and in dips. Those at the Fermi level are averaged over about 0.1 eV, so beside a steep edge they take in its tail.", "The rest of the states lies in shells that aren't named, such as most elements' outer s, or in no orbital, as between the atoms. Most metals' empty p shells aren't projected on, so their neighbours' counts and shares take in part of that weight.", "The remaining notes are on the crystal's structure and ground state.", "r²SCAN puts the magnetic metals Cr, Fe and Co too low in energy beside many of their compounds, so one that has been made can seem unstable, most of all where that element is among its competing phases.", "r²SCAN can give a metal moments that are too large, or that the real one lacks, and can choose the wrong order."], "caution": "The crystal's structure or ground state is in some doubt; see the notes after the results.", "values": {"filled_shells": {"V 3d": {"electrons_per_atom": 3.9, "centre_eV": -1.91, "lower_mark_eV": -4.3, "upper_mark_eV": -0.4}, "Fe 3d": {"electrons_per_atom": 6.8, "centre_eV": -2.79, "lower_mark_eV": -4.8, "upper_mark_eV": -1.1}, "Si 3p": {"electrons_per_atom": 3.3, "centre_eV": -4.38, "lower_mark_eV": -6.5, "upper_mark_eV": -1.4}}, "states_at_the_fermi_level_per_eV_per_atom": 0.96, "mean_states_per_eV_per_atom_in_ranges_from_the_fermi_level": {"−1.5 to 0 eV": 0.8, "−0.3 to 0 eV": 0.7, "0 to 0.3 eV": 0.98, "0 to 1.5 eV": 1.07}, "shares_at_the_fermi_level_percent": {"V 3d": 52, "Fe 3d": 39, "Si 3p": 3, "the rest": 6}, "states_at_the_fermi_level_per_eV_per_atom_of_its_element": {"V 3d": 1.5, "Fe 3d": 0.74, "Si 3p": 0.15}}, "structure": {"cell": {"a": 4.674, "c": 7.664}, "sites": [["V", "4f", "1/3", "2/3", 0.0624], ["Fe", "6h", 0.8284, 0.6568, 0.25], ["Si", "2a", 0, 0, 0]], "relaxed_in": "r²SCAN", "starting_structure": "a calculated one from the Alexandria database"}, "ground_state": {"method": "r²SCAN", "program": "our DFT code", "energy_above_hull_meV_per_atom": 86, "magnetic_order": "antiferromagnetic", "kind_of_order_is_decided_in_this_method": false}, "notes_on_the_results": {"notes": ["Within 1.5 eV of the Fermi level the density of states, per eV and atom and averaged over about 0.1 eV, is highest (1.42) at +1.45 eV. Within 1.5 eV of the Fermi level it is lowest (0.54) at −0.60 eV.", "The remaining notes are on the crystal's structure and ground state.", "The magnetic order is undecided, since the lowest states are too close to rank with confidence."]}, "run_times": {"this_property": ["Our DFT code, r²SCAN single point with density of states (12 atoms, 405 k-points, 2,304-point k-mesh for the density of states, spin-polarised): 57 s on 16 vCPUs (AMD EPYC)."]}}